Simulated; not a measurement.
{"formula": "C4H6ClN3Zn", "space_group": "P2_1/c", "property": "lattice thermal conductivity", "of": {"temperature_K": 300}, "method": {"name": "the phonons' Boltzmann equation with three-phonon, four-phonon and isotope scattering, and wave-like tunnelling between branches, on forces from r²SCAN+rVV10", "program": "The DFT code, phono3py 4.13 and FourPhonon 1.3, with our own scripts for the force constants", "known_error": "In our tests near 300 K, some in PBEsol, crystals that were too anharmonic for this method or had imaginary modes came out at 0.3 to 4 times the measured value."}, "notes": ["An element's sites are numbered in the order in which the structure lists them.", "Wavevectors q are in the reciprocal axes of the conventional cell.", "The remaining notes are on the crystal's structure and ground state.", "The gap in r²SCAN+rVV10 is typically 20 to 30% too narrow, by our tests."], "caution": "Some of these results are doubtful; see the notes after them.", "structure": {"cell": {"a": 7.356, "b": 9.218, "c": 9.758, "beta": 99.49}, "sites": [["Zn", "4e", 0.1945, 0.0575, 0.139], ["C", "4e", 0.0156, 0.6964, 0.7566], ["C", "4e", 0.1547, 0.6951, 0.8849], ["C", "4e", 0.2158, 0.2507, 0.8985], ["C", "4e", 0.3801, 0.1786, 0.4774], ["N", "4e", 0.0182, 0.6062, 0.6513], ["N", "4e", 0.1289, 0.2112, 0.2703], ["N", "4e", 0.1298, 0.1411, 0.9479], ["H", "4e", 0.2058, 0.6954, 0.4114], ["H", "4e", 0.097, 0.6526, 0.9731], ["H", "4e", 0.2714, 0.6284, 0.8686], ["H", "4e", 0.3432, 0.0788, 0.5266], ["H", "4e", 0.4457, 0.2511, 0.5589], ["H", "4e", 0.477, 0.1516, 0.4081], ["Cl", "4e", 0.4845, 0.5144, 0.6896]], "relaxed_in": "r²SCAN+rVV10", "starting_structure": "a measured one from the Crystallography Open Database"}, "values": {"conductivity_W_per_m_K": null}, "ground_state": {"method": "r²SCAN+rVV10", "program": "dft", "energy_above_hull_meV_per_atom": 124, "magnetic_order": "none"}, "notes_on_the_results": {"notes": ["The conductivity isn't settled, since the calculation gives its phonons a mean width of 72.6% of their frequencies, counting none as over 100%, which is too wide for the method, whose limit is 8%. That width may be the method's error, since the crystal has stiff bonds, with phonons up to 3138 cm⁻¹, and where such bonds swing, as in a molecular ion, this method can overstate four-phonon scattering. Without four-phonon scattering, whose calculated rates are unsure once they are so high, the mean width would be 6.9%. The fitted force constants give no imaginary phonon.", "The mesh of phonons is too coarse for it. Much of the heat would pass by tunnelling between modes, which this method overestimates in a crystal of weakly bound layers, chains or molecules. The solution itself came to 3.49 W/(m K), as a mean over directions. That and the figures below may be far off, and count as no values. In our tests, crystals that were too anharmonic mostly came out at 0.4 to 0.9 times their measured conductivities, but CuI at 4 times. The force constants were fitted to the forces in 70 randomly displaced supercells, with Born charges found by perturbation theory with r²SCAN.", "By direction, the solution came to 2.98 W/(m K) along a, 4.20 along b and 3.70 along c, and its principal values are 1.85, 4.20 and 4.43. The lowest lies 32° from the normal to b and c. The lowest isn't settled, since much of it is tunnelling between modes, which this method overestimates across weakly bound layers or chains.", "The heat capacity is 1.64 MJ/(m³ K). In displacements as large as classical thermal motion's, the cubic forces are 11% of the harmonic ones. The strongest bonds set that figure, which says little of a loosely held atom. Over all the modes, most of which carry little heat, the phonons' widths are on average 72.6% of their frequencies, and would be 6.9% without four-phonon scattering. Four-phonon collisions make 64% of the scattering of those that carry the heat.", "Half of the heat is carried by phonons below 25 cm⁻¹, and nine tenths below 334, in a spectrum that reaches 3138 and whose widest gap runs from 1553 to 3021. Half is carried by free paths of over 2.2 nm, in modes that hold 0.14% of the heat capacity. Half is carried by phonons that are faster than 2.4 km/s, and half by those that live longer than 0.92 ps. These medians follow whichever modes still carry the heat, so more scattering can raise them.", "By frequency, in steps of 100 cm⁻¹ from zero, the shares of the heat are 86, 1, 1, 2, 0, 0 and 8%, with 1% above 700. By branch, counted from the lowest at each wavevector, the first 6 carry 20, 55, 7, 0, 1 and 0%, and the other 174 together 16%.", "These are the 8 modes with the largest shares of the heat on this mesh of 75 wavevectors, each with its number of equivalent wavevectors, its frequency, speed and lifetime, and their joint share: branch 2 at q = (1/5, 0, 0), ×2, 18 cm⁻¹, 2.4 km/s, 5.8 ps, 31.1%; branch 2 at q = (0, 1/5, 0), ×2, 25 cm⁻¹, 3.4 km/s, 1.6 ps, 11.5%; branch 2 at q = (1/5, 1/5, 0), ×4, 32 cm⁻¹, 2.7 km/s, 0.83 ps, 8.6%; branch 1 at q = (1/5, 1/5, −1/3), ×4, 26 cm⁻¹, 2.4 km/s, 0.92 ps, 8.4%; branch 3 at q = (1/5, 0, 0), ×2, 31 cm⁻¹, 3.5 km/s, 0.40 ps, 4.3%; branch 1 at q = (1/5, 0, 0), ×2, 18 cm⁻¹, 2.3 km/s, 0.57 ps, 2.8%; branch 1 at q = (1/5, 1/5, 0), ×4, 18 cm⁻¹, 2.2 km/s, 0.36 ps, 2.5%; branch 2 at q = (1/5, 2/5, 0), ×4, 43 cm⁻¹, 1.5 km/s, 0.86 ps, 2.0%. The modes nearest Γ also stand for the longer waves that the mesh misses, so their shares, and those of the lowest frequencies, depend on the mesh. The four-phonon rates are sampled at random, so the lifetime and share of a mode that is scattered mostly that way can be far off.", "It would be 10% higher without four-phonon scattering, the same with one isotope of each element, and the same by relaxation times, which treat every collision as resisting the flow. Tunnelling between modes gives 99% of it, or 3.5 W/(m K), which is left out of the shares of the heat above. In grains of 100 nm, whose walls scatter every phonon, it is 3.49 W/(m K), or 100% as much. That includes 3.5 W/(m K) of tunnelling, which was calculated again with the walls' scattering added to the modes' widths. Of the heat in those grains, tunnelling aside, half is carried below 26 cm⁻¹ and nine tenths below 358, and the lowest three branches carry 81%. Tunnelling isn't calculated again for the mean values without four-phonon scattering and with one isotope of each element, but is held at 3.5 W/(m K).", "By the fitted force constants, the lowest optical mode at Γ is 52 cm⁻¹, with 53% of its kinetic energy on C (29% on C2 and 16% on C4), 24% on Cl and 17% on H; and the lowest mode of the waves that double the cell, at q = (0, 1/2, 1/2), is 29 cm⁻¹, with 30% of its kinetic energy on Zn, 29% on Cl, 21% on C and 15% on N. Under 40 cm⁻¹ the fit can be off by tens of cm⁻¹, and can hide a weak instability. A mode can be low because its atoms are heavy, so these shares needn't show which atom is held most loosely.", "At 300 K its phonons are strongly damped. Heat then also shifts their frequencies, which is left out, and can change the value by a third or more. The widths and the four-phonon share may be too high, and the conductivity too low, since the crystal has stiff bonds, with phonons up to 3138 cm⁻¹, and where such bonds swing, as in a molecular ion, this method can overstate four-phonon scattering. Hydrogen's zero-point motion is large, and its effect on the force constants is left out. In our test, r²SCAN gave LiH 1.5 times its measured conductivity, and NaH 3 times a pressed pellet's.", "In its harmonic spectrum, by frozen waves, a mode at Γ or on the zone's boundary is too soft, beside the calculation's noise, to be sure of its frequency or that it's real."]}, "run_times": {"this_property": ["Drawing of randomly displaced supercells: 14 s on 4 vCPUs (Intel Xeon).", "r²SCAN+rVV10 single point, 74 runs: from 7 s (300 atoms, 1 k-point) to 56 s (300 atoms, 2 k-points) on 16 vCPUs, summing to 26 min.", "r²SCAN DFPT permittivity and Born charges with their ground state (60 atoms, 16 k-points, further k-points of its own for the field's response): 40 s on 16 vCPUs (Intel Xeon).", "phono3py and FourPhonon, phonon Boltzmann transport with three-phonon scattering and randomly sampled four-phonon processes, after a fit of force constants to given forces (60 atoms, 75 three-phonon q-points): 33 min on 32 vCPUs (Intel Xeon).", "Together these used 25 vCPU-hours."]}}